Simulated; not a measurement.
{"formula": "C16H28Cl2F6P2Pd", "space_group": "P-1", "property": "spin–orbit splittings at the band edges", "method": {"name": "r²SCAN with spin–orbit coupling", "program": "dft", "known_error": "In our tests on 11 semiconductors with no atom heavier than tellurium, r²SCAN's split-off energies were typically 5% under the measured ones (in Carrier and Wei, arXiv:cond-mat/0403409), while its gaps are usually too narrow, and its spin splittings have had only one test against measurement (Sakano et al., arXiv:1205.3005)."}, "notes": ["The bands, and so the gap, were made self-consistent with spin–orbit coupling, with no atom moved.", "The crystal has an inversion, which with time reversal keeps every level twofold, so no band's spins are split.", "Coordinates of k are in the reciprocal axes of the conventional cell.", "The remaining notes are on the crystal's structure and ground state.", "In a crystal of molecules, the gap in r²SCAN+rVV10 was typically 35 to 45% narrower than by G₀W₀ in our tests."], "values": {"r²SCAN_gap_without_the_coupling_eV": 2.77, "r²SCAN_gap_with_the_coupling_eV": 2.74, "valence_top_at": "zone-boundary point k = (0.5, 0, 0)", "conduction_bottom_at": "zone-boundary point k = (0, 0, 0.5)", "valence_spin_splitting_meV": 0, "valence_spin_splitting_coefficient_α_eV_Å": 0, "conduction_spin_splitting_meV": 0, "conduction_spin_splitting_coefficient_α_eV_Å": 0}, "structure": {"cell": {"a": 8.051, "b": 8.07, "c": 9.014, "alpha": 81.79, "beta": 77.78, "gamma": 70.93}, "sites": [["Pd", "1a", 0, 0, 0], ["C", "2i", 0.0883, 0.216, 0.6426], ["C", "2i", 0.068, 0.6578, 0.3381], ["C", "2i", 0.2158, 0.3752, 0.9086], ["C", "2i", 0.2436, 0.788, 0.6468], ["C", "2i", 0.3342, 0.2096, 0.8319], ["C", "2i", 0.3478, 0.8891, 0.6999], ["C", "2i", 0.4549, 0.2529, 0.6871], ["C", "2i", 0.4722, 0.7726, 0.8062], ["P", "2i", 0.195, 0.0829, 0.7959], ["H", "2i", 0.1296, 0.4639, 0.833], ["H", "2i", 0.133, 0.3439, 1.0142], ["H", "2i", 0.1617, 0.8666, 0.5642], ["H", "2i", 0.1555, 0.7445, 0.7426], ["H", "2i", 0.2995, 0.4459, 0.9351], ["H", "2i", 0.3379, 0.6719, 0.5936], ["H", "2i", 0.3774, 0.3301, 0.6008], ["H", "2i", 0.3962, 0.731, 0.9123], ["H", "2i", 0.4164, 0.1229, 0.9115], ["H", "2i", 0.4276, 0.939, 0.6007], ["H", "2i", 0.4406, 0.1619, 0.1658], ["H", "2i", 0.4427, 0.3446, 0.2507], ["H", "2i", 0.4689, 0.6692, 0.2853], ["H", "2i", 0.4484, 0.8646, 0.3611], ["Cl", "2i", 0.19, 1.0011, 0.1589], ["F", "2i", 0.1721, 0.1875, 0.497], ["F", "2i", 0.1461, 0.5628, 0.4497], ["F", "2i", 0.1637, 0.6123, 0.2049]], "relaxed_in": "r²SCAN+rVV10", "starting_structure": "a measured one from the Crystallography Open Database"}, "ground_state": {"method": "r²SCAN+rVV10", "program": "dft", "energy_above_hull_meV_per_atom": 191, "magnetic_order": "none"}, "notes_on_the_results": {"notes": ["Without the coupling, neither edge is a threefold level that lies clear of the other bands, so no split-off energy is given.", "The remaining notes are on the crystal's structure and ground state.", "Its volume ends 6% smaller than in the measured structure from which it began. The calculation leaves out thermal and zero-point expansion."]}, "run_times": {"this_property": ["r²SCAN single point, 2 runs (55 atoms): 7 s (3×3×3 k-mesh) and 12 s (80 k-points) on 16 vCPUs (AMD EPYC).", "r²SCAN single point with band energies, 2 runs (55 atoms, 3×3×3 k-mesh): 16 s (bands at 88 k-points) and 17 s (bands at 107 k-points) on 16 vCPUs (AMD EPYC).", "r²SCAN+SOC single point with band energies (55 atoms, 3×3×3 k-mesh, with a search for the band edges over many further k-points): 23 s on 16 vCPUs (AMD EPYC).", "Together these used 20 vCPU-minutes."]}}